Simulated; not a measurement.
{"property": "formation energy and charge levels of a defect in a 2D semiconductor or insulator", "host": "monolayer MoS₂ (2H)", "formula": "MoS2", "defect": "Nb on a site of Mo", "symbol": "Nb_Mo", "series": ["Atoms on a site of Mo, in monolayer MoS₂, with what is put in changing", "Monolayers with Nb on the site of a cation, with the host changing", "Nb_Mo in monolayer MoS₂, with the biaxial strain changing"], "method": "Plane-wave PAW DFT in our DFT code, on a free-standing monolayer that repeats only in its plane, with no symmetry and no vibrations. r²SCAN+rVV10 made 54 rough relaxations in a cell of 48 sites at one k-point, from different sites, remade bonds, random moves and net spins, and from the lowest neutral shapes among 120 relaxations in the learned potential PET-MAD and in another. r²SCAN+rVV10 relaxed the lowest few at each charge in the main cell of 108 sites at Γ, and HSE06, which has no dispersion here, relaxed the lowest few of those, and each charge's shape at the next. r²SCAN+rVV10 also tried HSE06's lowest. rev-vdW-DF2 relaxed only r²SCAN+rVV10's lowest, or failing that HSE06's. Each of these three functionals has its own lattice, which is held. Forces were brought under 0.025 eV/Å. The charges from −2 to +2 were tried. The screened hybrid is a single point on HSE06's structure. It is r²SCAN with a share of exact exchange that follows the sheet's calculated screening, from 6% at short range to 100% at long range. Spin–orbit coupling is only in the values that name it, which are single points with any moment along the normal. Each listed charge's lowest state in the main cell was tested by our DFT code's search for lower electronic states. A charged cell is corrected to a lone defect by our own form of the dielectric-slab correction (after Komsa and others, Phys. Rev. X 4, 031044), with r²SCAN+rVV10's static polarisabilities and the far atoms' potentials. The large cell has 243 sites.", "lab_check_and_known_error": "This kind missed its lab check for levels, sites and ionisation energies, and passed it for the type of doping. The levels were measured by tunnelling in Mo and W dichalcogenides on substrates, while these sheets are free, and are themselves uncertain by 0.1 to 0.35 eV. With spin–orbit shifts added, HSE06's one-electron levels missed 21 measured depths by 0.30 eV on average (14% of the gap, against a mark of 10%), mostly by being shallower, and ordered 87% of clearly different pairs rightly. Its charge transition levels missed 12 by 0.29 eV (15%), the screened hybrid's by 0.27 (14%), and both ordered only 55% rightly. HSE06 had the measured type of doping in 24 of 26 cases, and the site, shape or spin in 10 of 14, some of them measured on thicker crystals, and two hosts' ionisation energies missed by 3% on average. Before doubtful measurements were set aside those were 25 of 29, 10 of 15 and, for three hosts, 6%. No formation energy was checked against a measurement. In r²SCAN+rVV10, and mostly in Mo and W dichalcogenides, a cell about twice as large moved formation energies and levels by 0.02 eV on average (under 1% of the mean energy or gap), though a shallow carrier's can move by 0.2. In that functional VASP repeated 49 formation energies to 0.02 eV on average (0.7% of their mean size), and 99 levels to under 0.01 eV (0.3% of the gap). In 59 cases from across this kind, a search with three times the starts found an HSE06 state that was over 0.1 eV lower (4% of a typical gap) at 10 of 195 charges, by up to 0.85 eV, though at none in a Mo or W dichalcogenide.", "definitions": "A defect counts as named while its guests stay near their sites and no other atom leaves its own by most of a bond. Other defects of the same atoms, such as swaps, weren't searched in full. Charge transition levels are thermodynamic, between the lowest shapes and spins found at each charge, and include the weakly screened energy of charging a sheet in vacuum. Of the band gaps, only the screened hybrid's and G₀W₀'s have that energy too, so a level just beyond another method's edge (a negative depth) can be inside a free sheet's gap. The screened hybrid's depths can be a few tenths of an eV too large, as its gap is mostly wider than G₀W₀'s and lacks spin–orbit coupling. A substrate or a dielectric would narrow the gap, and make donors and acceptors shallower. A carrier spreads over the cell if its mean weight on the outer half of the atoms is over 60% of that on all. A charge that is only such a carrier isn't counted, and a method that doesn't hold a charge has no value for its levels. A defect that is positive at mid-gap acts as a donor, and one that is negative as an acceptor, while a neutral one may still be a deep trap. There two charges are given where a level lies within 0.1 eV, and a neutral defect's spread carrier counts as given up. The screening length is 2π times the in-plane polarisability. One-electron levels are Kohn–Sham eigenvalues above that method's valence band, aligned by the far atoms with no charge correction. They're among the ten bands on either side of the last filled one, less those that spread over the cell. Without spin or spin–orbit coupling each holds two electrons. HSE06's solid reservoirs have r²SCAN+rVV10's cells, which are scaled to its own minimum unless they hold layers, chains or molecules. In a limit that is rich in one of the host's elements, the monolayer sets the other's, and no further compound is considered. A method in which the monolayer is unstable against its elements has no such limits. Heights count from the bent sheet, and nearest atoms are in Å from the defect's middle, with z along the normal. Moments are Hirshfeld's. A small v is a vacancy.", "notes": ["Nb_Mo(+1) is counted, in r²SCAN+rVV10 and the runs that start from it, with a net spin of 0 μB.", "Nb_Mo(+1) has another spin within 0.05 eV in HSE06, so its spin is undecided.", "At the charge +2, HSE06 didn't hold a further hole at the defect.", "At the charge -2, r²SCAN+rVV10 didn't hold a further electron at the defect.", "In the screened hybrid the charge +1 is stable over less than 0.15 eV, which is within the method's error."], "host_values": {"lattice_constants_Å": {"HSE06": [3.15], "r²SCAN+rVV10": [3.172], "rev-vdW-DF2": [3.17]}, "bonds_in_HSE06_Å": {"Mo–S": [2.39]}, "band_gap_eV": {"HSE06": 2.22, "screened hybrid": 2.75, "r²SCAN+rVV10": 1.77, "rev-vdW-DF2": 1.73, "r²SCAN+rVV10 with spin–orbit coupling": 1.73, "G₀W₀ from r²SCAN, on HSE06's structure": 2.49}, "valence_band_from_the_vacuum_eV": {"HSE06": -6.38, "screened hybrid": -6.66, "r²SCAN+rVV10": -6.16, "rev-vdW-DF2": -6.16, "r²SCAN+rVV10 with spin–orbit coupling": -6.12}, "static_screening_length_in_r²SCAN+rVV10_Å": 42.2, "formation_energy_eV_per_formula_unit": {"HSE06": -2.92, "r²SCAN+rVV10": -2.78, "rev-vdW-DF2": -2.68}}, "formation_energy_when_neutral_eV": {"from bcc Nb and bcc Mo": {"HSE06": -0.33, "r²SCAN+rVV10": -0.38, "rev-vdW-DF2": -0.22, "r²SCAN+rVV10 in the large cell": -0.4}, "on the two limits": "They are lower bounds, since a guest's own compounds with the host's elements may form first, which can raise them by several eV.", "Mo-rich, with Nb from bcc Nb": {"HSE06": -0.33, "r²SCAN+rVV10": -0.38, "rev-vdW-DF2": -0.22}, "S-rich, with Nb from bcc Nb": {"HSE06": -3.25, "r²SCAN+rVV10": -3.16, "rev-vdW-DF2": -2.89}}, "charge_with_the_Fermi_level_at_mid_gap": {"HSE06": "-1", "screened hybrid": "-1", "r²SCAN+rVV10": "-1", "rev-vdW-DF2": "-1"}, "charges_stable_within_the_gap": {"HSE06": [0, -1], "screened hybrid": [1, 0, -1]}, "charge_transition_levels": [{"transition": "(+1/0)", "caution": "Some of these results are doubtful; see the notes after them.", "from_the_vacuum_eV": {"HSE06": -6.56, "screened hybrid": -6.53, "r²SCAN+rVV10": -6.45, "rev-vdW-DF2": -6.44, "r²SCAN+rVV10 with spin–orbit coupling": -6.44, "r²SCAN+rVV10 in the large cell": -6.44}, "above_the_valence_band_eV": {"HSE06": -0.19, "screened hybrid": 0.13, "r²SCAN+rVV10": -0.29, "rev-vdW-DF2": -0.28, "r²SCAN+rVV10 with spin–orbit coupling": -0.32, "r²SCAN+rVV10 in the large cell": -0.28}, "below_the_conduction_band_eV": {"HSE06": 2.41, "screened hybrid": 2.62, "r²SCAN+rVV10": 2.06, "rev-vdW-DF2": 2.0, "r²SCAN+rVV10 with spin–orbit coupling": 2.05, "r²SCAN+rVV10 in the large cell": 2.04}, "notes_on_the_results": {"caution": ["At the charge +1, r²SCAN+rVV10 has another shape or spin than HSE06, and rev-vdW-DF2 starts from that."]}}, {"transition": "(0/-1)", "from_the_vacuum_eV": {"HSE06": -5.72, "screened hybrid": -5.7, "r²SCAN+rVV10": -5.62, "rev-vdW-DF2": -5.67, "r²SCAN+rVV10 with spin–orbit coupling": -5.62, "r²SCAN+rVV10 in the large cell": -5.62}, "above_the_valence_band_eV": {"HSE06": 0.66, "screened hybrid": 0.96, "r²SCAN+rVV10": 0.54, "rev-vdW-DF2": 0.49, "r²SCAN+rVV10 with spin–orbit coupling": 0.5, "r²SCAN+rVV10 in the large cell": 0.54}, "below_the_conduction_band_eV": {"HSE06": 1.57, "screened hybrid": 1.8, "r²SCAN+rVV10": 1.23, "rev-vdW-DF2": 1.24, "r²SCAN+rVV10 with spin–orbit coupling": 1.23, "r²SCAN+rVV10 in the large cell": 1.22}}], "agreement_of_the_methods": "HSE06, r²SCAN+rVV10 and rev-vdW-DF2 agree on the sign of the formation energy from the elements, and span 0.16 eV, or 42% of the largest. HSE06, screened hybrid, r²SCAN+rVV10 and rev-vdW-DF2 agree on its charge at mid-gap. From the vacuum, the 4 functionals' (+1/0) levels span 0.12 eV, or 5% of HSE06's gap. From the vacuum, the 4 functionals' (0/-1) levels span 0.10 eV, or 5% of HSE06's gap.", "states": [{"charge": 1, "method": "HSE06", "net_spin_μB": 2, "structure": "One Nb lies on a site of Mo, with 6 S at 2.43 (×4) and 2.45 (×2) Å and 6 Mo at 3.14 (×2), 3.21 (×2) and 3.24 (×2) Å.", "largest_moments_μB": ["Nb 0.27", "Mo 0.24", "Mo 0.24", "Mo 0.23", "Mo 0.23"], "Bader_charges_e": ["Nb +1.75"], "one_electron_levels_in_the_gap_eV": {"HSE06": ["2.09: up, empty, 79% on Mo, 20% on S", "0.31: down, empty, 64% on Mo, 28% on S, 8% on Nb", "0.47: down, empty, 48% on Mo, 37% on S, 15% on Nb"], "r²SCAN+rVV10 with spin–orbit coupling": ["0.06 (×2): empty"]}, "charge_correction_eV": 0.73, "nearest_atoms": ["Nb 0.00 0.00 0.00", "S 0.00 1.91 -1.54", "S 0.00 1.91 1.54", "S 1.63 -0.90 1.56", "S 1.63 -0.90 -1.56", "S -1.63 -0.90 1.56", "S -1.63 -0.90 -1.56", "Mo -1.58 -2.72 0.00", "Mo 1.58 -2.72 0.00", "Mo -1.58 2.82 0.00", "Mo 3.21 0.01 0.00", "Mo 1.58 2.82 0.00", "Mo -3.21 0.01 0.00"], "next_states_found": [{"higher_by_eV": {"HSE06": 0.03}, "net_spin_μB": 0, "structure": "One Nb lies on a site of Mo, with 6 S at 2.43 (×4) and 2.45 (×2) Å and 6 Mo at 3.14 (×2), 3.21 (×2) and 3.24 (×2) Å. Its moments are opposed (a broken-symmetry state), so this isn't a true gap between multiplets."}]}, {"charge": 0, "method": "HSE06", "net_spin_μB": 1, "structure": "One Nb lies 0.05 Å sideways from a site of Mo, with 6 S at 2.41 (×2) and 2.45 (×4) Å and 6 Mo at 3.14 (×2), 3.17 (×2) and 3.24 (×2) Å.", "largest_moments_μB": ["Mo 0.27", "Mo 0.27", "Nb 0.16"], "Bader_charges_e": ["Nb +1.73"], "one_electron_levels_in_the_gap_eV": {"HSE06": ["0.54: down, empty, 52% on Mo, 35% on S, 13% on Nb"], "r²SCAN+rVV10 with spin–orbit coupling": ["0.15: empty"]}, "nearest_atoms": ["Nb 0.00 0.00 0.00", "S 1.59 -0.92 1.57", "S 1.59 -0.92 -1.57", "S -0.04 1.89 1.55", "S -0.04 1.89 -1.55", "S -1.66 -0.91 1.55", "S -1.66 -0.91 -1.55", "Mo 1.55 -2.73 0.00", "Mo 3.14 0.03 0.00", "Mo 1.55 2.77 0.00", "Mo -1.63 -2.73 0.00", "Mo -1.62 2.81 0.00", "Mo -3.24 -0.01 0.00"]}, {"charge": -1, "method": "HSE06", "net_spin_μB": 0, "structure": "One Nb lies on a site of Mo, with 6 S at 2.43 Å and 6 Mo at 3.17 Å.", "Bader_charges_e": ["Nb +1.71"], "one_electron_levels_in_the_gap_eV": {"HSE06": ["0.12 (×2): filled, 59% on Mo, 34% on S, 8% on Nb"], "r²SCAN+rVV10 with spin–orbit coupling": ["0.14 (×2): filled"]}, "charge_correction_eV": 0.77, "nearest_atoms": ["Nb 0.00 0.00 0.00", "S -1.61 -0.93 1.57", "S 0.00 1.86 1.57", "S 0.00 1.86 -1.57", "S 1.61 -0.93 1.57", "S 1.61 -0.93 -1.57", "S -1.61 -0.93 -1.57", "Mo -1.58 2.75 0.00", "Mo 1.59 -2.75 0.00", "Mo 1.58 2.75 0.00", "Mo -3.17 0.00 0.00", "Mo -1.59 -2.75 0.00", "Mo 3.17 0.00 0.00"]}], "run_times": ["r²SCAN+rVV10 single point in our DFT code (48 atoms): 16 s on 4 vCPUs (AMD EPYC).", "r²SCAN+rVV10 rough relaxations of the search, up to eight in turn, in our DFT code, 14 runs (48 atoms): 31 to 1,254 s each on 4 vCPUs (AMD EPYC).", "relaxations with a learned potential, and not DFT (48 atoms): 12 s on one shared H100.", "relaxations with the learned potential PET-MAD, and not DFT (48 atoms): 211 s on 16 vCPUs (AMD EPYC).", "r²SCAN+rVV10 single point in our DFT code, 5 runs (108 atoms): 25 to 47 s each on 16 vCPUs (AMD EPYC).", "r²SCAN+rVV10 relaxation in our DFT code, 6 runs (108 atoms): 36 to 133 s each on 16 vCPUs (AMD EPYC, Intel Xeon).", "HSE06 single point in our DFT code (108 atoms): 13 s on one H200.", "HSE06 relaxation in our DFT code (108 atoms): 17 s on one H100.", "HSE06 relaxation in our DFT code, 4 runs (108 atoms): 14 to 21 s each on one H200.", "HSE06 relaxation in our DFT code (108 atoms): 400 s on 16 vCPUs (Intel Xeon).", "HSE06 search for a lower electronic state in our DFT code, 3 runs (108 atoms): 32 to 42 s each on one H200.", "r²SCAN+rVV10 search for a lower electronic state in our DFT code, 3 runs (108 atoms): 128 to 234 s each on 16 vCPUs (AMD EPYC).", "screened hybrid single point in our DFT code (108 atoms): 22 s on one H200.", "screened hybrid single point with a search for a lower electronic state in our DFT code, 3 runs (108 atoms): 29 to 81 s each on one H200.", "rev-vdW-DF2 single point in our DFT code (108 atoms): 21 s on 16 vCPUs (AMD EPYC).", "rev-vdW-DF2 relaxation with a search for a lower electronic state in our DFT code, 3 runs (108 atoms): 44 to 228 s each on 16 vCPUs (AMD EPYC).", "r²SCAN+rVV10 spin–orbit single point in our DFT code (108 atoms): 10 s on one H200.", "r²SCAN+rVV10 spin–orbit single point with a search for a lower electronic state in our DFT code, 2 runs (108 atoms): 18 to 29 s each on one H200.", "r²SCAN+rVV10 single point in our DFT code (243 atoms): 14 s on one H200.", "r²SCAN+rVV10 relaxation in our DFT code (243 atoms): 17 s on one H100.", "r²SCAN+rVV10 relaxation in our DFT code, 2 runs (243 atoms): 14 to 27 s each on one H200.", "r²SCAN+rVV10 spin–orbit single point with a search for a lower electronic state in our DFT code (108 atoms): 19 s on one H100."]}